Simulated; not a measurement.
{"formula": "Ag2Ta3TeS6", "space_group": "Amm2", "property": "optical response and colour of a metal", "method": {"name": "r²SCAN", "program": "dft", "known_error": "In our tests on 21 metals, its reflectance near 633 nm missed the measured one by 4 percentage points in the median, but by 19 to 28 in copper, TiN and AuAl₂, and in an earlier test by 38 in VN."}, "notes": ["The spectrum is that of independent particles, without local fields or spin–orbit coupling. The free electrons' damping isn't calculated, but taken as 0.1 eV. The transitions between bands are smeared by 0.1 eV, and their lifetimes, which would smooth peaks and dips, are left out.", "A reflectance is a flat surface's at normal incidence, and the colour is that of its mirror reflection in daylight. They and ε are means over polarisations. The film is free-standing and has that mean ε, and the sunlight is AM1.5G. The sphere is far smaller than the wavelength, and a value for a range is a mean over photon energy. The dip is the lowest clear local minimum from 390 to 750 nm, and its place is only rough.", "The lowest plasmon is taken as the first energy at which ε₁ rises through zero with an ε₂ under 2, or under 5 if that zero is sharp. The strongest peak of energy loss can lie far higher."], "structure": {"cell": {"a": 8.273, "b": 9.919, "c": 5.74}, "sites": [["Ag", "4d", 0, 0.1746, 0], ["Ta", "2b", 0.5, 0, 0.0987], ["Ta", "4e", 0.5, 0.1691, 0.6068], ["Te", "2a", 0, 0, 0.4316], ["S", "4c", 0.3181, 0, 0.436], ["S", "8f", 0.309, 0.1668, 0.9381]], "relaxed_in": "r²SCAN", "starting_structure": "a calculated one, made by putting other elements into a structure from the Materials Project or the Crystallography Open Database and relaxing it with the learned potential PET-OMat"}, "values": {"unscreened_plasma_energy_of_free_electrons_eV": 2.17, "least_unscreened_plasma_energy_over_polarisations_eV": 1.79, "polarisation_of_plasmon_and_onset": "along c", "lowest_plasmon_eV": 0.81, "interband_onset_eV": null, "width_of_clear_window_above_plasmon_eV": 0.51, "reflectance_percent": {"450 nm": 37, "550 nm": 33, "633 nm": 35, "650 nm": 36}, "permittivity_at_633_nm": {"ε1": 9.3, "ε2": 9.8}, "dip_in_reflectance": {"wavelength_nm": 530, "reflectance_percent": 32}, "interband_ε2": {"0.5 eV": 8.3, "0.75 eV": 0.54, "1 eV": 0.71, "1.25 eV": 0.84, "1.5 eV": 5.1, "2 eV": 9.3, "3 eV": 12, "5 eV": 9.5}, "colour_CIELAB": {"L*": 64, "a*": 4, "b*": -5, "C*": 6}, "sunlight_absorbed_by_an_opaque_piece_percent": 64, "daylight_through_a_10_nm_film_percent": 45, "width_of_hyperbolic_range_eV": 0.13, "absorption_of_a_small_sphere_in_water_um2_per_um3": {"400 to 700 nm": 8.7, "700 to 1350 nm": 2.0}, "mean_interband_ε2_from_800_to_2500_nm": 1.9}, "ground_state": {"method": "r²SCAN", "program": "dft", "energy_above_hull_meV_per_atom": 0, "magnetic_order": "none"}, "notes_on_the_results": {"notes": ["The free electrons' plasma energy is 2.17 eV (1.8 along a, 2.3 along b and 2.3 along c). The plasmon is given for light polarised along c, where the crystal conducts best. With the transitions between bands, the lowest plasmon lies at 0.81 eV, where that polarisation's ε₁ rises through zero and ε₂, with the free electrons' part, is 1.4. By axis, the lowest plasmons are: 0.60 eV along a, 0.82 eV along b and 0.81 eV along c.", "Up to 8 eV, the mean ε₂ of the transitions between bands has local peaks of 10 at 1.8 eV, 13 at 3.0 eV and 12 at 5.4 eV. For light polarised along c, the ε₂ of the transitions between bands is already over 1 at 0.3 eV, the lowest energy that is looked at, so no onset is given. But it falls under 1 higher up. Counting only energies below 5 eV, it stays there longest from 0.71 eV, and that stretch ends at 1.32 eV. It stays under 1 from the plasmon up to 1.32 eV, which is a clear window of 0.51 eV.", "At 633 nm, by axis, ε is 12 + 17i along a, 8.6 + 6.3i along b and 7.6 + 6.4i along c. Depending on the polarisation, it reflects 46% along a, 31% along b and 30% along c, a contrast of 16 points.", "Between 0.5 and 5 eV, a small sphere of it in water absorbs with its most prominent peak at 0.74 eV, where its cross-section for each volume is 26 μm² per μm³ and ε is −3.6 + 2.1i for the polarisation that absorbs most. The sphere's plasmon needs ε₁ near −3.5 and a small ε₂.", "From 0.64 eV to 0.77 eV the crystal is hyperbolic: ε₁ is negative for one polarisation and positive for another, and in both larger in size than ε₂. The loss matters least at 0.68 eV, where ε is 3.7 + 1.4i along a, −7.3 + 3.2i along b and −6.6 + 3.0i along c. Its lower end is set by the positive ε₁, and just beyond it ε is 1.4 + 1.8i along a. Its upper end is set by the negative ε₁, and just beyond it ε is −1.6 + 1.7i along b.", "The remaining notes are on the crystal's structure and ground state.", "The ground state's Fermi level lies about 0.5 eV below a gap of about 0.5 eV, with 1 hole between them for every 12 atoms."]}, "run_times": {"this_property": ["r²SCAN single point with independent-particle optics (12 atoms, 288 k-points, 144-point k-mesh for the optics, 148 bands, k·p interpolation between the k-points): 2.6 min on 4 vCPUs (AMD EPYC)."]}}